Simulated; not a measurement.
{"defect": "interstitial H", "place": "10.4 Å from the electrode's outer plane at interface 1, in the monoclinic HfO₂", "stack": "monoclinic HfO₂(010) between W(110) electrodes with 5.6 more O per nm²", "series": ["Interstitial H, in a stack of monoclinic HfO₂(010) between W(110) electrodes with 5.6 more O per nm², by its depth", "Interstitials in the middle of the oxide, in a stack of monoclinic HfO₂(010) between W(110) electrodes with 5.6 more O per nm², by the element", "Interstitial H in the middle of the oxide, for monoclinic HfO₂ between electrodes, by the electrode"], "model": "The clean cell has 255 atoms and an area of 107 Å², with sides of 10.6 and 10.2 Å. It repeats the electrode and the oxide with no vacuum, so it's a shorted capacitor with two interfaces, whose outer planes of metal are 21.5 Å apart. The electrode is 5 atomic planes of bcc W(110). It's strained by +1.9% and −1.6% in the plane, to fit the oxide, which has r²SCAN's lattice. The oxide has 6 O atoms beyond its formula for each interface. From interface 1 to 2, its planes of 8 cations have 14, 16, 16, 16, 16, 16, 16 and 14 O atoms before, between and after them. The learned potential PET-MAD annealed its faces from 2200 K, with springs that kept the electrode whole and the layers from mixing. r²SCAN took the lowest of 3 such stacks, tried 28 local disturbances on it (none of the last round lowered it by over 0.06 eV), and relaxed its atoms and period. It is one model, and a real interface has many structures.", "method": "Plane-wave PAW DFT, with waves that fade out about a cutoff of 510 eV and end at 561, a shifted 2×2×1 k-mesh and 0.2 eV of Gaussian smearing, extrapolated to none. The meta-GGA r²SCAN and the screened hybrid HSE06 each relaxed all the atoms, and the meta-GGA LAK is a single point on r²SCAN's structures. Each functional's last run had a search for lower electronic states, and a free spin unless a note says otherwise. A hybrid gives the oxide the widest gap of these, and is the least suited to the metal. The learned potential PET-MAD relaxed 28 starts at this site. r²SCAN relaxed 3 of the resulting forms, and then the lowest with its ions moved as for a higher and a lower charge. HSE06 began from r²SCAN's lowest, from any near rival of another charge, and with those moves if a level lay near the Fermi level. Before r²SCAN's lowest form was chosen, another learned potential relaxed 64 distortions of the best so far, and r²SCAN relaxed 3 of the new forms that it gave. The lattice is the clean stack's. Every formation energy includes r²SCAN's step to a 4×4×1 mesh, which is +0.02 eV. The oxide's band edges are its bulk's in the same functional, lined up by the potential at its inner atoms. The cell is neutral, so any charge on the defect comes from the electrodes, whose Fermi level sets it. Every value is for this cell's 9.4 × 10¹³ defects per cm², with no correction to a lone defect. Inside the oxide that density favours smaller charges, lowers a positive defect's levels and raises a negative one's. No value has vibrations or temperature.", "known_errors": "Against 10 measured barriers for electrons, in stacks with stoichiometric interfaces, HSE06 was 1.34 eV off on average (42% of their size), mostly too low. That failed our check, as it did no better between like cases than predicting no change. Against 8 measured barriers for electrons, in stacks with oxidised interfaces, HSE06 was 0.80 eV off on average (25% of their size), mostly too low. That failed our check, as it did no better between like cases than predicting no change. A defect's shift of the barrier had the measured sign in 9 of 9 cases in HSE06, as a median over sites, though 7 of those medians were under 0.1 eV. No formation energy or size of a shift was checked. Where this model's barriers differ from a real gate's, a defect inside the oxide can take another charge there, and its energy differs by about its charge times that. In r²SCAN, doubling the cell's area (at one k-point) lowered the formation energies of charged defects inside the oxide by 0.07 to 0.21 eV in HfO₂ (four cases, averaging 3.5% of their mean size) and by 0.4 to 0.5 eV in SiO₂ (three, 23%). It moved two in amorphous Al₂O₃ by −0.1 and +0.7 eV, the second of which had rebuilt the small cell's glass, and two at an interface by up to 0.06 eV. A harder search, from other random starts, agreed within 0.02 eV in 22 of 23 sampled cases, and lowered one O vacancy in a glass by 1.4 eV (23%). Both used only PET-MAD. Further starts from another learned potential lowered 5 of 50 cases by over 0.1 eV, by a median of 0.4 eV (19%) and up to 4.8, and the method says whether this case had those. No search annealed, so a lower form can still be missed, above all in a glass.", "notes": ["In LAK charge +1 is only 0.06 eV higher.", "In r²SCAN charge +1 is only 0.06 eV higher.", "Only places within 3 to 4 Å of one void were tried."], "conventions": "A formation energy exchanges atoms with H₂ molecules. Edges and peaks count from the Fermi level, and the near atoms' places from the defect, with z rising through the oxide from interface 1 to 2. The barrier runs from the Fermi level to the oxide's conduction edge, and HSE06's is for its own relaxed stack. The bands' shift fades towards a far electrode because the two are shorted. A peak is one in the density of Kohn–Sham states on the oxide's atoms near the defect, between −5 and +2.8 eV, and isn't a charge transition level. An orbital of both spins that lay wholly on those atoms would count as two states. The defect's charge state counts from the clean site, and is inferred from the count of electrons, the spin and the electrode's gain of Bader electrons, where those agree. Other charge states are given if they were found within 0.7 eV in r²SCAN, or 0.35 in HSE06. The electrode's gain is a tenth to four fifths of the charge, since the oxide's polarisation offsets part of it, and its outer layer can take part.", "formation_energy_eV": {"HSE06": 1.4, "LAK": 1.53, "r²SCAN": 1.43}, "inferred_charge_state": {"HSE06": "+1", "LAK": "−1", "r²SCAN": "−1"}, "other_charge_states_found_eV_higher": {"HSE06": {"−1": 0.13}, "LAK": {"+1": 0.06}, "r²SCAN": {"+1": 0.06}}, "electron_barrier_of_the_clean_interface_eV": {"HSE06": 1.43, "LAK": 1.19, "r²SCAN": 1.08}, "agreement_of_the_functionals": {"formation_energy": "the same sign in all, with a spread of 0.13 eV, or 9% of its mean size"}, "relaxed_structure": {"HSE06": {"place": "10.7 Å from the electrode's outer plane at interface 1, in the monoclinic HfO₂", "bonds_angstrom": {"H256": {"O165": 0.97}}, "largest_move_of_a_host_atom_angstrom": {"within 5 Å": 0.22, "beyond": 0.06}, "near_atoms_angstrom": {"H256": [0.0, 0.0, 0.0], "O165": [-0.56, 0.28, 0.74], "O141": [0.23, 1.02, -1.64], "O145": [-1.07, -1.58, -1.29], "Hf157": [-0.73, 2.22, -0.26], "O148": [1.57, -1.57, -1.22], "O176": [1.93, 0.3, 1.69], "Hf161": [-2.49, -0.74, 0.21], "Hf181": [0.26, -0.81, 2.5], "O175": [-1.22, -2.04, 1.4], "O153": [-2.42, 1.04, -0.87], "O170": [1.44, -2.14, 1.27], "Hf133": [0.21, -0.71, -2.79], "Hf160": [2.89, -0.73, 0.25], "Hf159": [0.16, -3.0, -0.19], "O152": [2.88, 1.02, -0.87], "O168": [0.58, 2.95, 1.21]}}, "r²SCAN": {"bonds_angstrom": {"H256": {"Hf136": 1.97, "Hf157": 1.98}}, "largest_move_of_a_host_atom_angstrom": {"within 5 Å": 0.36, "beyond": 0.09}}}, "other_minima_without_the_electronic_search": {"HSE06": [{"eV_higher": 0.13, "bonded_to": "three Hf"}], "r²SCAN": [{"eV_higher": 0.06, "bonded_to": "one O"}, {"eV_higher": 0.1, "bonded_to": "one O"}]}, "electrons": {"HSE06": {"oxide_edges_nearest_the_defect_in_the_clean_stack_eV": {"valence": -4.01, "conduction": 1.67}, "those_edges_as_the_layer_of_defects_shifts_them_eV": {"valence": -4.34, "conduction": 1.34}, "peaks_that_it_adds_in_that_gap": "none found", "bader_electrons_gained_by_the_electrode": 0.39, "bader_charges": {"H256": 0.6, "O165": -1.33}, "their_changes_from_the_clean_stack": {"O165": 0.03}, "spin_on_the_near_atoms_muB": 0.0, "shift_of_the_oxide's_bands_eV_by_distance_from_that_interface": {"4 Å": -0.14, "7 Å": -0.26, "11 Å": -0.34, "15 Å": -0.28, "18 Å": -0.14}}, "LAK": {"oxide_edges_nearest_the_defect_in_the_clean_stack_eV": {"valence": -3.39, "conduction": 1.41}, "those_edges_as_the_layer_of_defects_shifts_them_eV": {"valence": -3.07, "conduction": 1.73}, "peaks_that_it_adds_in_that_gap": [{"eV": -2.07, "state": "filled", "states_on_the_near_atoms": 1.7, "mostly_on": ["H256", "O152", "O150"]}], "bader_electrons_gained_by_the_electrode": -0.43, "bader_charges": {"H256": -0.56, "Hf136": 2.72, "Hf157": 2.72}, "their_changes_from_the_clean_stack": {"Hf136": -0.06, "Hf157": -0.06}, "spin_on_the_near_atoms_muB": 0.0, "shift_of_the_oxide's_bands_eV_by_distance_from_that_interface": {"4 Å": 0.15, "7 Å": 0.29, "11 Å": 0.33, "15 Å": 0.21, "18 Å": 0.09}}, "r²SCAN": {"oxide_edges_nearest_the_defect_in_the_clean_stack_eV": {"valence": -3.29, "conduction": 1.29}, "those_edges_as_the_layer_of_defects_shifts_them_eV": {"valence": -2.98, "conduction": 1.6}, "peaks_that_it_adds_in_that_gap": [{"eV": -1.95, "state": "filled", "states_on_the_near_atoms": 1.7, "mostly_on": ["H256", "O152", "O150"]}], "bader_electrons_gained_by_the_electrode": -0.39, "bader_charges": {"H256": -0.52, "Hf136": 2.66, "Hf157": 2.66}, "their_changes_from_the_clean_stack": {"Hf136": -0.07, "Hf157": -0.07}, "spin_on_the_near_atoms_muB": 0.0, "shift_of_the_oxide's_bands_eV_by_distance_from_that_interface": {"4 Å": 0.15, "7 Å": 0.28, "11 Å": 0.31, "15 Å": 0.2, "18 Å": 0.09}}}, "run_times": ["search of the defect's forms with the learned potential PET-MAD (256 atoms): 498 s on 16 vCPUs (AMD EPYC).", "relaxation with r²SCAN (255 atoms): 265 s on 16 vCPUs (AMD EPYC).", "single point with r²SCAN, 5 runs (255 to 256 atoms): 250 to 1,893 s each on 32 vCPUs (AMD EPYC, Intel Xeon).", "relaxation with r²SCAN, 8 runs (256 atoms): 598 to 1,337 s each on 32 vCPUs (AMD EPYC, Intel Xeon).", "relaxations with a learned potential, and not DFT (256 atoms): 13 s on one shared H100.", "single point with HSE06, 4 runs (255 to 256 atoms): 220 to 294 s each on one H200.", "relaxation with HSE06, 3 runs (255 to 256 atoms): 44 to 87 s each on one H200.", "single point with LAK, 3 runs (255 to 256 atoms): 1,233 to 2,986 s each on 32 vCPUs (AMD EPYC, Intel Xeon)."]}